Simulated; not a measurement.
{"formula": "TaC", "space_group": "Fm-3m", "property": "core-level binding energy in X-ray photoemission", "of": {"line": "Ta 4f7/2"}, "method": {"name": "HSE06 without the valence electrons' spin–orbit coupling, with a core electron lifted to the Fermi level on one atom in a supercell of 32 atoms, and the valence electrons relaxed (ΔSCF)", "program": "dft", "known_error": "In our tests without moments, this calculation in HSE06 put 15 measured lines of elements past Ti too low by 0.4 to 2.8 eV, so only differences between one element's crystals should be set against measurements."}, "notes": ["By the DFT code's own estimate, its PAW data for the atom with the hole could move these energies by up to 0.25 eV.", "The energies are the calculation's own, with no measured line to set their scale. In the supercell, the DFT code's search for a lower state of the electrons was off. Satellites, vibrations and surfaces are left out."], "values": {"binding_energy_from_the_fermi_level_eV": 23.44, "counted_from": "the Fermi level"}, "structure": {"cell": {"a": 4.462}, "sites": [["Ta", "4a", 0, 0, 0], ["C", "4b", 0.5, 0.5, 0.5]], "relaxed_in": "r²SCAN", "starting_structure": "a measured one from the Crystallography Open Database"}, "ground_state": {"method": "r²SCAN", "program": "dft", "energy_above_hull_meV_per_atom": 0, "magnetic_order": "none"}, "notes_on_the_results": {"notes": ["The same calculation in plain r²SCAN gives 24.01 eV. Part of that difference is the core's own, and alike in all of the element's crystals.", "The energies include −0.20 eV, by which a finer search of the k-points moves their zero in the ground state's own functional."]}, "run_times": {"this_property": ["HSE06 single point (2 atoms, 1,024 k-points): 9 s on 16 vCPUs (Intel Xeon).", "HSE06 ΔSCF core-level binding energy from a ground state and a spin-polarised core-hole run (32 atoms, 4×4×4 k-mesh): 3.4 min on 16 vCPUs (Intel Xeon).", "r²SCAN single point (2 atoms, 1,024 k-points): 5 s on 4 vCPUs (Intel Xeon).", "r²SCAN ΔSCF core-level binding energy from a ground state and a spin-polarised core-hole run (32 atoms, 4×4×4 k-mesh): 12 s on 16 vCPUs (Intel Xeon).", "Together these used 60 vCPU-minutes."]}}